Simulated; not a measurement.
{"formula": "C10H10O4", "space_group": "P-1", "property": "spin–orbit splittings at the band edges", "method": {"name": "r²SCAN with spin–orbit coupling", "program": "dft", "known_error": "In our tests on 11 semiconductors with no atom heavier than tellurium, r²SCAN's split-off energies were typically 5% under the measured ones (in Carrier and Wei, arXiv:cond-mat/0403409), while its gaps are usually too narrow, and its spin splittings have had only one test against measurement (Sakano et al., arXiv:1205.3005)."}, "notes": ["The bands, and so the gap, were made self-consistent with spin–orbit coupling, with no atom moved.", "The crystal has an inversion, which with time reversal keeps every level twofold, so no band's spins are split.", "Coordinates of k are in the reciprocal axes of the conventional cell.", "The remaining notes are on the crystal's structure and ground state.", "In a crystal of molecules, the gap in r²SCAN+rVV10 was typically 35 to 45% narrower than by G₀W₀ in our tests."], "structure": {"cell": {"a": 6.771, "b": 8.151, "c": 8.335, "alpha": 77.99, "beta": 88.75, "gamma": 88.37}, "sites": [["C", "2i", 0.0394, 0.2471, 0.4651], ["C", "2i", 0.0814, 0.8259, 0.8964], ["C", "2i", 0.1201, 0.6728, 0.824], ["C", "2i", 0.1507, 0.7085, 0.6375], ["C", "2i", 0.1917, 0.3686, 0.4114], ["C", "2i", 0.2903, 0.565, 0.9122], ["C", "2i", 0.2975, 0.396, 0.8816], ["C", "2i", 0.3136, 0.4732, 0.3631], ["C", "2i", 0.3074, 0.2558, 0.8563], ["C", "2i", 0.304, 0.8392, 0.5793], ["H", "2i", -0.0166, 0.602, 0.8493], ["H", "2i", 0.0011, 0.2437, 0.5939], ["H", "2i", 0.083, 0.9757, 0.1239], ["H", "2i", 0.0953, 0.1226, 0.4553], ["H", "2i", 0.2103, 0.5924, 0.6061], ["H", "2i", 0.2754, 0.5605, 0.0439], ["H", "2i", 0.3175, 0.1304, 0.8369], ["H", "2i", 0.4194, 0.5685, 0.3225], ["H", "2i", 0.4302, 0.627, 0.8742], ["H", "2i", 0.4501, 0.9472, 0.3893], ["O", "2i", 0.0435, 0.0653, 0.1878], ["O", "2i", 0.1534, 0.8405, 0.0265], ["O", "2i", 0.3466, 0.8593, 0.4225], ["O", "2i", 0.3801, 0.9191, 0.671]], "relaxed_in": "r²SCAN+rVV10", "starting_structure": "a measured one from the Crystallography Open Database"}, "values": {"r²SCAN_gap_without_the_coupling_eV": 4.9, "r²SCAN_gap_with_the_coupling_eV": 4.9, "valence_top_at": "near k = (−0.08, 0.25, 0.33)", "conduction_bottom_at": "near k = (0.08, 0.25, −0.42)", "valence_spin_splitting_meV": 0, "valence_spin_splitting_coefficient_α_eV_Å": 0, "conduction_spin_splitting_meV": 0, "conduction_spin_splitting_coefficient_α_eV_Å": 0}, "ground_state": {"method": "r²SCAN+rVV10", "program": "dft", "energy_above_hull_meV_per_atom": 326, "magnetic_order": "none"}, "notes_on_the_results": {"notes": ["Without the coupling, neither edge is a threefold level that lies clear of the other bands, so no split-off energy is given.", "The remaining notes are on the crystal's structure and ground state.", "Its volume ends 5% smaller than in the measured structure from which it began. The calculation leaves out thermal and zero-point expansion."]}, "run_times": {"this_property": ["r²SCAN single point, 2 runs (48 atoms): 6 s (24 k-points) and 19 s (90 k-points) on 16 vCPUs (Intel Xeon).", "r²SCAN single point with band energies, 3 runs (48 atoms, 24 k-points): from 10 s (bands at 15 k-points) to 39 s (bands at 107 k-points) on 16 vCPUs (Intel Xeon), summing to 69 s.", "r²SCAN+SOC single point with band energies (48 atoms, 24 k-points, with a search for the band edges over many further k-points): 36 s on 16 vCPUs (Intel Xeon).", "Together these used 35 vCPU-minutes."]}}